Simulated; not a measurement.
{"formula": "Hf3AlCN", "space_group": "P-3m1", "property": "electric field gradients and quadrupole couplings", "method": {"name": "r²SCAN", "program": "dft", "known_error": "In our tests on 74 crystals, 83 quadrupole couplings of various elements lay typically 10% from the measured ones, and within 25% four times in five, though small ones can be far off."}, "notes": ["The gradients are for atoms at rest. Vzz is the tensor's principal value of largest size. A coupling is the size of eQVzz/h, for the isotope's tabulated quadrupole moment Q (Stone, IAEA, INDC(NDS)-0833, 2021). A site's number counts its element's sites in the structure's order.", "Spin–orbit coupling is left out, which can move the gradients at and beside Hf. In our tests it moved some heavy elements' by next to nothing, and Bi's in Bi₂Se₃ by over half."], "values": {"sites": {"Hf1": {"Vzz_1e21_V_per_m2": 1.14, "asymmetry": 0.0, "isotope": "177Hf", "quadrupole_coupling_size_MHz": 92.8, "highest_NQR_line_MHz": 19.9}, "Hf2": {"Vzz_1e21_V_per_m2": -0.78, "asymmetry": 0.0, "isotope": "177Hf", "quadrupole_coupling_size_MHz": 63.9, "highest_NQR_line_MHz": 13.7}, "Hf3": {"Vzz_1e21_V_per_m2": 6.82, "asymmetry": 0.0, "isotope": "177Hf", "quadrupole_coupling_size_MHz": 556, "highest_NQR_line_MHz": 119}, "Hf4": {"Vzz_1e21_V_per_m2": 14.0, "asymmetry": 0.0, "isotope": "177Hf", "quadrupole_coupling_size_MHz": 1139, "highest_NQR_line_MHz": 244}, "Al": {"Vzz_1e21_V_per_m2": -4.75, "asymmetry": 0.0, "Vzz_axis": "along c", "isotope": "27Al", "quadrupole_coupling_size_MHz": 16.8, "highest_NQR_line_MHz": 5.05}, "C": {"Vzz_1e21_V_per_m2": 0.66, "asymmetry": 0.0}, "N": {"Vzz_1e21_V_per_m2": -0.59, "asymmetry": 0.0, "isotope": "14N", "quadrupole_coupling_size_MHz": 0.294, "highest_NQR_line_MHz": 0.22}}}, "structure": {"cell": {"a": 3.238, "c": 19.482}, "sites": [["Hf", "1a", 0, 0, 0], ["Hf", "1b", 0, 0, 0.5], ["Hf", "2d", "1/3", "2/3", 0.1319], ["Hf", "2d", "1/3", "2/3", 0.3675], ["Al", "2c", 0, 0, 0.2474], ["C", "2d", "1/3", "2/3", 0.5713], ["N", "2d", "1/3", "2/3", 0.9347]], "relaxed_in": "r²SCAN", "starting_structure": "a calculated one from the Open Quantum Materials Database"}, "ground_state": {"method": "r²SCAN", "program": "dft", "energy_above_hull_meV_per_atom": 65, "magnetic_order": "none"}, "notes_on_the_results": {"notes": ["By Löwdin's projections, Al's p orbital along the axis of Vzz holds 1.02 electrons, and the two across it 0.65 each on average. These counts move charge from anions to cations, so they compare only between sites with like neighbours, and to about 0.03 electron. In our tests such counts followed large changes of a gradient, but not always those of about 10%.", "At Hf1, Hf2, Hf3, Hf4, C and N, a coarser mesh of k-points may change the gradient by up to a quarter, or by 0.04 × 10²¹ V/m² where it is small."]}, "run_times": {"this_property": ["r²SCAN single point with electric field gradients (12 atoms, 1,600 k-points): 15 s on 16 vCPUs (AMD EPYC).", "r²SCAN single point with electric field gradients (12 atoms, 450 k-points): 32 s on 4 vCPUs (AMD EPYC).", "r²SCAN single point (12 atoms, 450 k-points): 39 s on 4 vCPUs (AMD EPYC).", "Together these used 8.7 vCPU-minutes."]}}